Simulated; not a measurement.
{"formula": "Ba8Sr2Ca", "space_group": "C2/m", "property": "Bader charges", "method": {"name": "r²SCAN, with Bader's analysis of the density", "program": "our DFT code", "known_error": "In our tests on over 100 crystals, our DFT code's and VASP's mean charges of an element differed by 0.01 e in the median, and by about 0.3 e at most, in perchlorates, where our DFT code's match a calculation with all the electrons."}, "notes": ["Sites are numbered by element in the order of the structure's list, and are given only where an element's atoms differ by 0.05 e or more.", "A Bader charge is not an oxidation state: in a salt it's usually smaller, and in an alloy it also counts how the atoms share the space.", "Our own script averages the atoms' charges, and gives any maximum of the density on a bond between two like atoms of a non-metal or metalloid to those atoms.", "Electrons between the atoms, as in an electride, count as an atom's unless the density has a maximum there."], "caution": "The crystal's structure or ground state is in some doubt; see the notes after the results.", "values": {"mean_charges_e": {"Ba": 0.21, "Sr": -0.31, "Ca": -1.05}, "charges_of_unlike_sites_e": {"Ba1": 0.22, "Ba2": 0.22, "Ba3": 0.08, "Ba4": 0.32}, "mean_basin_volumes_Å3": {"Ba": 58.8, "Sr": 66.7, "Ca": 77.6}}, "structure": {"cell": {"a": 23.318, "b": 7, "c": 8.351, "beta": 90.54}, "sites": [["Ba", "4i", 0.0903, 0, 0.4443], ["Ba", "4i", 0.1779, 0, 0.9077], ["Ba", "4i", 0.3594, 0, 0.8201], ["Ba", "4i", 0.4571, 0, 0.2644], ["Sr", "4i", 0.272, 0, 0.3654], ["Ca", "2a", 0, 0, 0]], "relaxed_in": "r²SCAN", "starting_structure": "a calculated one from the Alexandria database"}, "ground_state": {"method": "r²SCAN", "program": "our DFT code", "energy_above_hull_meV_per_atom": 11, "magnetic_order": "antiferromagnetic"}, "notes_on_the_results": {"notes": ["The remaining notes are on the crystal's structure and ground state.", "DFT often gives a metal weak moments that the real one lacks, so this one's may not be real.", "In its magnetic order, a distortion strains the crystal by up to 1.8% and shifts atoms by up to 0.03 Å, which is averaged out in the structure that is given."]}, "run_times": {"this_property": ["Our DFT code, r²SCAN single point with Bader charges, with its SCF unconverged (22 atoms, 80 k-points, spin-polarised): 23 min on 16 vCPUs (AMD EPYC).", "Our DFT code, r²SCAN single point with Bader charges (22 atoms, 80 k-points, spin-polarised): 45 min on 32 vCPUs (AMD EPYC).", "Together these used 30 vCPU-hours."]}}